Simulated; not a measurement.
{"formula": "MgSc2Se4", "space_group": "Fd-3m", "property": "band gap", "method": {"name": "HSE06, without phonons or spin–orbit coupling, but for the values that name the coupling", "program": "dft", "known_error": "In our tests on 150 semiconductors to which it gave 1 to 4 eV, HSE06 missed the measured gap by 0.3 eV on average, and was up to about 1 eV too narrow in ionic ones."}, "notes": ["The change that spin–orbit coupling makes to the gap is from HSE06 made self-consistent with it.", "In our tests on 16 gaps under 4 eV, HSE06 with the coupling was 0.2 eV narrower than measured on average, and it can be 1 eV narrower in an ionic crystal."], "caution": "The crystal's structure or ground state is in some doubt; see the notes after the results.", "values": {"band_gap_eV": 2.03, "gap_type": "direct", "valence_top_at": "Γ", "conduction_bottom_at": "Γ", "least_direct_gap_eV": 2.03, "band_gap_with_spin_orbit_eV": 1.88, "least_direct_gap_with_spin_orbit_eV": 1.88}, "structure": {"origin_choice": 2, "cell": {"a": 11.176}, "sites": [["Mg", "8a", 0.125, 0.125, 0.125], ["Sc", "16d", 0.5, 0.5, 0.5], ["Se", "32e", 0.2575, 0.2575, 0.2575]], "relaxed_in": "r²SCAN", "starting_structure": "a calculated one from the Materials Project"}, "measured": ["The measured optical gap is 2.3 eV, a weak edge, below a stronger one near 2.8 eV, at 295 K, from a Tauc plot of absorption, on a powder, taken here to be of the form with space group Fd-3m (Glaser et al., Advanced Energy Materials, 2023).", "A measured optical gap includes the effect of vibrations, which usually narrow it, by as much as 1 eV in the widest gaps. The exciton's binding lowers it too, and only some calculations include that. It can lie above a calculated one where the gap is indirect or forbidden, or where it is read from a Tauc plot, which depends on the kind of transition that is assumed."], "ground_state": {"method": "r²SCAN", "program": "dft", "energy_above_hull_meV_per_atom": 0, "band_gap_eV": 1.53, "magnetic_order": "none"}, "notes_on_the_results": {"notes": ["The remaining notes are on the crystal's structure and ground state.", "Learned potentials relaxed some other structures of this formula and put them higher, and DFT didn't calculate them, so one may still be lower."]}, "run_times": {"this_property": ["HSE06 single point (14 atoms, 3×3×3 k-mesh): 14 s on 16 vCPUs (AMD EPYC).", "r²SCAN+SOC single point with band energies (14 atoms, 16 k-points, with a search for the band edges): 1.8 min on 16 vCPUs (Intel Xeon).", "HSE06+SOC single point (14 atoms, 3×3×3 k-mesh): 1.9 min on 16 vCPUs (AMD EPYC).", "Together these used 63 vCPU-minutes."]}}